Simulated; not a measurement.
{"formula": "CsNa2Be6(BO3)5", "space_group": "C2", "property": "spontaneous polarisation and its reversal", "method": {"name": "r²SCAN, by the Berry phase along a path from a relaxed non-polar structure, at 0 K", "program": "The DFT code, with our own scripts for that structure, the path, the branch and the barrier", "known_error": "No measurement tests this route's polarisation, but those of 22 ferroelectric phases were typically 28% from the measured ones in our tests."}, "notes": ["The polarisation by this route is the change from the reference, a non-polar structure halfway to the reversed crystal, on the one branch that the Berry phase follows over 8 points of a path from there to the crystal, which are interpolated and not relaxed. It is the charge that this route carries, and one that moves other atoms, or turns whole molecules, can give another size or the opposite sign.", "The reference was relaxed with its symmetry held, and is given with its own axes, origin and order of sites.", "The reference is the top of the path. Another route could be easier.", "The ideal field comes from the path's steepest slope of the energy against the polarisation, with the whole crystal turning over at once. Real crystals switch at far lower fields, by moving the walls between domains, if they don't break down first.", "The remaining notes are on the crystal's structure and ground state.", "The gap in r²SCAN is typically 20 to 30% too narrow, by our tests."], "caution": "Some of these results are doubtful; see the notes after them.", "values": {"spontaneous_polarisation_μC_per_cm2": null, "switching_barrier_upper_bound_meV_per_atom": 307, "polar_well_depth_upper_bound_meV_per_atom": null, "ideal_switching_field_upper_bound_MV_per_cm": 146, "polarisation_by_this_route_μC_per_cm2": 65.6, "its_components_along_the_axes_μC_per_cm2": {"b": 65.6}, "quanta_between_branches_μC_per_cm2": {"b": 21.9}, "shifts_along_the_polarisation_Å": {"Cs": 0.55, "Na": 0.45, "Be1": 0.42, "Be2": 0.42, "Be3": 0.43, "B1": 0.39, "B2": 0.43, "B3": 0.49, "O1": -0.45, "O2": -0.3, "O3": 0.51, "O4": -0.26, "O5": 0.5, "O6": -0.42, "O7": -0.27, "O8": 0.45}, "reference_band_gap_eV": 4.34, "reference_energy_above_the_crystal_meV_per_atom": 307, "reference_structure": {"space_group": "C2/m", "cell": {"a": 13.611, "b": 5.048, "c": 11.768, "beta": 109.93}, "sites": [["Cs", "2a", 0, 0, 0], ["Na", "4i", 0.3113, 0, 0.4281], ["Be", "4i", 0.1363, 0, 0.71], ["Be", "4i", 0.2849, 0, 0.8997], ["Be", "4i", 0.4911, 0, 0.6227], ["B", "2c", 0, 0, 0.5], ["B", "4i", 0.3225, 0, 0.704], ["B", "4i", 0.3706, 0, 0.1522], ["O", "2d", 0, 0.5, 0.5], ["O", "4i", 0.0193, 0, 0.6135], ["O", "4i", 0.1686, 0, 0.8446], ["O", "4i", 0.2151, 0, 0.6409], ["O", "4i", 0.3459, 0, 0.0398], ["O", "4i", 0.3605, 0, 0.8278], ["O", "4i", 0.3846, 0, 0.6353], ["O", "4i", 0.3996, 0, 0.267]]}}, "structure": {"cell": {"a": 13.872, "b": 4.418, "c": 10.848, "beta": 103.19}, "sites": [["Cs", "2a", 0, 0.0036, 0], ["Na", "4c", 0.1859, 0.4817, 0.5412], ["Be", "4c", 0.0125, 0.4754, 0.6346], ["Be", "4c", 0.1423, 0.975, 0.7017], ["Be", "4c", 0.2426, 0.4783, 0.0777], ["B", "2b", 0, 0.9692, 0.5], ["B", "4c", 0.1619, 0.4763, 0.8357], ["B", "4c", 0.1661, 0.4908, 0.2758], ["O", "2b", 0, 0.2784, 0.5], ["O", "4c", 0.0538, 0.8116, 0.6011], ["O", "4c", 0.0886, 0.4959, 0.3325], ["O", "4c", 0.1096, 0.3217, 0.7313], ["O", "4c", 0.1553, 0.4941, 0.1478], ["O", "4c", 0.1636, 0.7857, 0.8346], ["O", "4c", 0.2116, 0.3196, 0.9394], ["O", "4c", 0.2386, 0.9826, 0.6422]], "relaxed_in": "r²SCAN", "starting_structure": "a measured one from the Crystallography Open Database"}, "ground_state": {"method": "r²SCAN", "program": "dft", "energy_above_hull_meV_per_atom": 7, "magnetic_order": "none"}, "notes_on_the_results": {"notes": ["The polarisation is given as this route's and not as the crystal's, since the route breaks covalent bonds of B and O, and so doesn't show that a field could reverse the crystal.", "The shifts of the crystal's sites run from the reference to the crystal, and are measured from the mean of the O atoms. The largest shift in any direction is 0.92 Å, of O.", "The path has a gap at every point that was calculated.", "The reference lies so high that it says little of how firmly the crystal is polar, and no depth is given for the polar well."]}, "run_times": {"this_property": ["r²SCAN relaxation, 4 runs (29 atoms): from 8 s (30 k-points, 2 steps) to 34 s (30 k-points, 18 steps) on 16 vCPUs (AMD EPYC), summing to 80 s.", "r²SCAN single point, 2 runs (29 atoms, 120 k-points): 14 s each on 16 vCPUs (AMD EPYC).", "r²SCAN single point with band energies, 2 runs (29 atoms, 30 k-points): 11 s (bands at 26 k-points) and 14 s (bands at 64 k-points) on 16 vCPUs (AMD EPYC).", "r²SCAN single point with Berry-phase polarisation, 8 runs (29 atoms, 108 k-points): 48 to 76 s each on 16 vCPUs (AMD EPYC), summing to 7.8 min.", "Together these used 2.7 vCPU-hours."]}}